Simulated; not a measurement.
{"formula": "K2TiSnO4", "space_group": "Pmmn", "property": "relaxed structure and formation energy", "method": {"name": "r²SCAN", "program": "dft", "known_error": "On oxides and halides in our tests, it missed measured formation enthalpies by 0.07 eV per atom and volumes by 1% on average. Its competing phases and elements may have used any of our builds. Put on one zero, their energies agreed within 0.13 meV per atom in nine of ten, but about one magnetic run in fifty ended in another state."}, "notes": ["A learned potential took the relaxation's first steps, and DFT finished it. No distortion of lower symmetry was looked for, except any that an order of spins or orbitals brings, so the crystal may be unstable against one.", "The values with spin–orbit coupling rest on a further run, with no atom moved. All the others leave it out.", "The hull is built from a list of measured and predicted phases of these elements, in the same method. Most of those were relaxed by a learned potential and then loosely by DFT, which in a few left the potential's cell as it was.", "In our tests the cohesive energies of 22 transition metals missed by 0.4 eV per atom on average, and a compound carries its elements' errors in proportion.", "A label such as O1 counts that element's sites, in the structure's order.", "Our list of phases has no other structure of this formula, so none was compared.", "The gap in r²SCAN is typically 20 to 30% too narrow, by our tests."], "structure": {"origin_choice": 2, "cell": {"a": 5.865, "b": 7.889, "c": 6.126}, "sites": [["K", "4e", 0.25, 0.5131, 0.2407], ["Ti", "2a", 0.25, 0.25, 0.6462], ["Sn", "2b", 0.25, 0.75, 0.7705], ["O", "4e", 0.25, 0.0555, 0.7976], ["O", "4f", 0.5028, 0.25, 0.4662]], "relaxed_in": "r²SCAN", "before_relaxation": {"source": "a calculated one from the Alexandria database", "space_group": "Pmmn", "origin_choice": 2, "cell": {"a": 5.971, "b": 7.988, "c": 6.249}, "sites": [["K", "4e", 0.25, 0.5126, 0.2366], ["Ti", "2a", 0.25, 0.25, 0.6491], ["Sn", "2b", 0.25, 0.75, 0.762], ["O", "4e", 0.25, 0.0577, 0.8021], ["O", "4f", 0.5013, 0.25, 0.4716]]}}, "values": {"formation_energy_eV_per_atom": -2.296, "energy_above_hull_meV_per_atom": 52, "cohesive_energy_eV_per_atom": 4.92, "band_gap_eV": 2.94, "gap_is_direct": false, "least_direct_gap_eV": 3.22, "density_g_per_cm3": 3.62, "volume_Å3_per_atom": 17.71, "magnetic_order": "none", "formation_energy_with_spin_orbit_eV_per_atom": -2.293, "band_gap_with_spin_orbit_eV": 2.93, "least_direct_gap_with_spin_orbit_eV": 3.2, "dimensions_of_bonding": 3, "is_polar": false, "nearest_neighbours_Å": {"Ti–O": 1.79, "Sn–O": 2.05, "K–O": 2.77}, "neighbours": {"K": "7 O at 2.77 to 2.97 Å [1 more O at 3.45 Å]", "Ti": "4 O (2 at 1.79 and 2 at 1.85 Å) [TiO₄ tetrahedron, angles 107 to 118°]", "Sn": "4 O (2 at 2.05 and 2 at 2.42 Å, the nearest two 90° apart) [SnO₄, with angles of 90, 93 and 172°]", "O1": "1 Ti at 1.79 Å, 1 Sn at 2.42 Å (Ti–O–Sn 145°) and 3 K (1 at 2.77 and 2 at 2.96 Å)", "O2": "1 Ti at 1.85 Å, 1 Sn at 2.05 Å (Ti–O–Sn 172°) and 4 K (2 at 2.90 and 2 at 2.97 Å)"}, "shortest_distances_of_other_pairs_Å": {"K–Ti": 3.24, "K–Sn": 3.43, "K–K": 3.74, "Ti–Sn": 3.89}, "lowest_mixture_of_other_formulas": [{"formula": "K2TiO3", "space_group": "Cmcm", "share_of_atoms": 0.562, "formation_energy_eV_per_atom": -2.655, "structure_is_from": "the Materials Project"}, {"formula": "K2Ti2Sn2O7", "space_group": "P-3m1", "share_of_atoms": 0.203, "formation_energy_eV_per_atom": -2.466, "structure_is_by_analogy": true}, {"formula": "K2Sn3O7", "space_group": "Pnma", "share_of_atoms": 0.188, "formation_energy_eV_per_atom": -1.886, "structure_is_from": "the Materials Project"}, {"formula": "Sn", "share_of_atoms": 0.047}], "energy_above_that_mixture_meV_per_atom": 52}, "notes_on_the_results": {"notes": ["Through its 4 O, Ti shares corners with 4 Sn. Through its 4 O, Sn shares corners with 4 Ti. That count leaves out K.", "The formation energy is relative to bcc K, ω-Ti (lower in r²SCAN than its usual form), grey Sn and O₂ molecules.", "No moments survive from a start with parallel spins.", "The band gap is indirect, from the zone-boundary point k = (0, 0, 0.5) to the zone-boundary point k = (0.5, 0.5, 0). The least direct gap lies at a point near k = (0.43, 0, 0). Here k is in the reciprocal axes of the conventional cell."]}, "run_times": {"relaxation_and_ground_state": ["The learned potential PET-MAD, first guess at the structure, which DFT may not use (16 atoms): 17 s on 4 vCPUs (AMD EPYC).", "r²SCAN single point, 3 runs (16 atoms): from 11 s (24 k-points) to 44 s (144 k-points) on 4 vCPUs (Intel Xeon), summing to 81 s.", "r²SCAN relaxation (16 atoms, 36 k-points, 7 steps): 43 s on 4 vCPUs (Intel Xeon).", "r²SCAN single point with band energies (16 atoms, 36 k-points, bands at 73 k-points): 11 s on 16 vCPUs (Intel Xeon).", "r²SCAN single point with band energies, 2 runs (16 atoms, 36 k-points): 25 s (bands at 28 k-points) and 30 s (bands at 14 k-points) on 4 vCPUs (Intel Xeon).", "r²SCAN+SOC single point with band energies (16 atoms, 24 k-points, bands at 14 k-points): 23 s on 16 vCPUs (Intel Xeon).", "Together these used 22 vCPU-minutes."]}}